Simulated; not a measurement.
{"material": "amorphous SiO₂/largely crystalline HfO₂ with an oxide layer of 50% Dy and 50% Ge", "family": "dipole layers between amorphous silica and largely crystalline hafnia", "design": {"dopant": "Ge", "codopant": "Dy", "share": 50}, "added_cations_1e14_per_cm2": {"Dy": 3.63, "Ge": 3.63}, "method": "Learned potentials made this structure. NEP89 quenched the two films, and PET-MAD relaxed them, and then, with every mass set to 25 u, melted the middle of the stack at 5000 K, held it at 3200 K for 4.5 ps, cooled it to 1400 K in 9 ps and then to 100 K, and relaxed it. r²SCAN in our DFT code at 500 eV (PAW, Γ point, dipole correction) then relaxed it for up to 12 steps, towards 0.12 eV/Å. Atoms tagged 0 stayed where the potentials put them, and those tagged 2 moved as one body. The undoped stacks' and crystalline oxides' values were calculated beforehand in our DFT code, with the same PAW files. A threshold shift is the vacuum step of a blank, which is the same stack with a layer of HfO₂, less this stack's. The learned potential is poor for open 4f shells, so it melted Y in place of Dy, and only the DFT relaxation tells the two apart. There Dy is trivalent, with its 4f electrons held in the core, so their levels are left out of the gap.", "check_against_measurements": "This method missed its check: for six elements, differences between mean shifts were 0.32 V off, where 0.25 was allowed and predicting no change gives 0.44. That supports a large change's direction, and not its size. The other quantities are unchecked. Measured with Dy alone, in other stacks: about −0.25 V from a 1 nm cap, of which an unknown share reached the interface (Van Elshocht et al., Journal of Vacuum Science and Technology B 27, 209, 2009). No measured shift was compared for Ge.", "limits": "There is no silicon channel, gate metal or fixed charge, and the layer was put at the interface by hand. The potentials have no explicit long-range electrostatics. PET-MAD's energies favour large dipoles more than r²SCAN's do, so it probably exaggerates differences between layers. The slab's free faces can set its gap. The melt's height is fixed by an assumed volume for each oxide, which the added thickness mostly repeats.", "note": "This is one small glass. Its step scatters from glass to glass by 0.6 to 1.2 V, depending on the layer, so only the mean of many is a prediction. A state's shares are as our DFT code divides it among the atoms, and another division would give other shares.", "caution": "Some of these results are doubtful; see the notes after them.", "zero_of_the_shifts": "The blank only adds HfO₂ to HfO₂, which should shift nothing, yet its vacuum step lies 0.26 ± 0.05 V from that of the stack with no layer, for an unknown cause. So the zero of these shifts is unsure by about that much, and those from the blank were mostly more negative than the measured ones. This layer's mean shift is negative from the blank and positive from the stack with no layer, so the calculation doesn't show which way it moves a threshold.", "threshold_shift_of_all_cells_V": {"mean": -0.188, "standard_error": 0.068, "cells": 127, "mean_from_the_stack_with_no_layer": 0.074}, "r2SCAN": {"vacuum_step_hafnia_less_silica_eV": -1.076, "slab_gap_eV": 3.776, "highest_filled_state_shares": {"O": 0.95, "Si": 0.0, "Hf": 0.05, "Ge": 0.0, "Dy": 0.0}, "lowest_empty_state_shares": {"O": 0.61, "Si": 0.02, "Hf": 0.11, "Ge": 0.21, "Dy": 0.05}, "threshold_shift_V": -0.542, "largest_force_left_eV_per_angstrom": 0.607, "dopants": {"Dy": {"effective_coordination_number": 4.87, "oxygen_bond_angstrom": 2.249, "share_of_its_oxygens_on_Si": 0.62, "share_of_its_oxygens_on_Hf": 0.5}, "Ge": {"effective_coordination_number": 3.94, "oxygen_bond_angstrom": 1.757, "share_of_its_oxygens_on_Si": 0.13, "share_of_its_oxygens_on_Hf": 0.87}}, "Si_O_Si_bridges": 40, "oxygens_on_one_Si": 16, "O_O_bonds": 0}, "structure_from_the_learned_potentials": {"cell_angstrom": [10.5, 10.5, 29.0], "elements": "O O O O Si O Si O O O O O Si O O Si Si Si O Si Si O O O Si O Si O O Si O O O Si O O O O O Si Si O O Si O O O O O Si Si O O O O O O Si Si O Si O O O Si Si O O Si O O Si O O Hf Hf O O O O O O O O O Hf Hf O Hf O Hf Hf Hf Hf O O Hf O Hf O O O O O O O O Hf Hf O Hf Hf Hf O O O Hf O O O O O O Hf O Hf O O O O O O Hf Hf O O O Hf O O O O Hf Hf O O O Ge O O Ge O O O O O Dy O Dy Dy O Ge Ge O O Dy", "tags": "1011000011011110101110010000111011011111000100010111010000001110010100101121121211222112121112222122121112122222112222212112111112122121111222121111111111111111111111", "positions_angstrom": [[2.721, 6.043, 10.427], [8.443, 6.073, 7.781], [5.828, 3.837, 12.204], [5.734, 0.492, 11.797], [9.724, 2.888, 8.262], [2.887, 0.908, 7.967], [4.263, 3.494, 6.934], [10.034, 6.24, 5.771], [0.854, 9.382, 9.993], [1.796, 0.273, 12.142], [4.219, 4.968, 6.268], [9.37, 6.467, 10.403], [3.616, 1.758, 9.127], [0.961, 6.269, 12.466], [8.568, 5.364, 13.451], [7.697, 0.242, 5.792], [1.443, 3.16, 14.478], [8.454, 5.959, 6.148], [9.035, 0.751, 11.985], [1.981, 1.847, 11.803], [2.432, 6.668, 11.888], [3.634, 6.554, 8.129], [2.22, 6.694, 5.965], [1.437, 1.94, 15.52], [1.938, 1.7, 6.88], [7.77, 4.581, 5.557], [6.352, 8.117, 6.051], [4.83, 7.526, 5.907], [6.496, 2.448, 10.148], [6.073, 0.89, 10.271], [7.547, 4.751, 9.985], [3.028, 2.708, 6.178], [8.913, 8.79, 8.943], [8.825, 5.447, 9.26], [8.655, 2.882, 7.075], [9.233, 1.945, 9.528], [4.994, 7.515, 10.3], [3.615, 6.267, 12.873], [3.041, 2.037, 10.619], [9.509, 2.037, 11.123], [7.491, 9.409, 8.435], [9.236, 10.458, 5.348], [0.541, 7.594, 7.866], [1.29, 9.348, 11.553], [6.641, 9.567, 5.319], [3.904, 3.24, 8.527], [10.012, 4.357, 8.897], [6.924, 10.036, 9.842], [6.643, 8.289, 7.634], [4.158, 6.29, 9.671], [6.211, 4.036, 10.611], [2.424, 9.466, 15.294], [7.672, 0.173, 7.426], [10.465, 8.836, 12.349], [0.144, 10.117, 7.633], [0.609, 8.67, 5.464], [5.844, 3.1, 6.763], [0.024, 8.908, 8.714], [0.727, 7.261, 6.265], [7.322, 1.73, 5.24], [8.981, 3.747, 13.407], [2.428, 2.72, 13.152], [8.79, 3.31, 11.866], [1.306, 0.767, 5.708], [0.179, 10.134, 6.003], [3.97, 9.63, 14.785], [0.671, 2.4, 7.681], [5.057, 4.938, 9.917], [3.73, 6.478, 6.532], [7.495, 7.1, 5.505], [4.832, 0.734, 9.289], [7.357, 3.101, 6.146], [10.387, 5.669, 20.016], [2.301, 10.482, 18.007], [7.52, 7.114, 23.332], [7.161, 3.391, 16.288], [7.222, 0.05, 14.258], [8.668, 1.865, 23.76], [5.6, 3.35, 15.05], [8.994, 3.616, 21.947], [2.371, 8.882, 19.939], [10.311, 8.812, 20.113], [3.417, 5.361, 23.758], [1.02, 3.612, 21.754], [0.981, 8.864, 23.713], [0.914, 10.405, 19.556], [8.918, 9.873, 13.446], [8.669, 8.863, 23.76], [6.107, 3.618, 19.641], [6.268, 3.617, 21.748], [3.746, 9.005, 18.463], [0.992, 0.161, 16.24], [1.027, 7.305, 19.374], [7.52, 3.615, 23.334], [3.423, 8.868, 23.756], [6.227, 8.866, 23.701], [4.859, 8.867, 22.227], [0.405, 6.117, 17.588], [10.111, 8.865, 22.238], [3.422, 1.865, 23.756], [10.114, 10.284, 14.928], [3.739, 3.615, 21.939], [4.432, 8.945, 13.45], [5.467, 7.268, 17.927], [8.285, 7.234, 18.581], [3.744, 7.115, 21.947], [10.333, 1.664, 20.086], [4.859, 1.867, 22.227], [7.523, 0.114, 23.333], [0.978, 1.866, 23.715], [10.111, 1.866, 22.239], [2.273, 3.613, 23.337], [6.332, 0.26, 19.658], [10.19, 0.749, 17.831], [8.992, 7.118, 21.942], [6.222, 5.366, 23.704], [2.273, 7.115, 23.338], [6.27, 7.113, 21.746], [1.022, 7.118, 21.753], [7.592, 1.98, 19.539], [3.742, 0.118, 21.94], [5.076, 5.388, 20.081], [5.1, 1.878, 20.085], [2.277, 0.114, 23.339], [2.606, 7.431, 17.881], [6.426, 6.834, 19.666], [7.35, 1.499, 16.794], [6.536, 6.726, 14.98], [9.12, 3.384, 17.853], [0.975, 5.369, 23.705], [3.971, 6.136, 15.71], [8.665, 5.368, 23.757], [4.856, 5.364, 22.229], [9.236, 5.335, 18.417], [6.227, 1.868, 23.701], [7.808, 8.936, 16.501], [5.242, 8.832, 20.03], [9.591, 6.949, 12.296], [5.3, 10.4, 17.973], [8.995, 0.115, 21.948], [1.021, 0.114, 21.758], [6.27, 0.114, 21.747], [6.448, 10.392, 16.186], [10.107, 5.368, 22.233], [0.576, 2.386, 11.288], [4.738, 0.565, 15.014], [8.025, 2.899, 14.356], [8.825, 8.811, 17.932], [8.036, 9.916, 19.045], [2.461, 8.298, 11.725], [9.181, 1.884, 18.752], [9.615, 7.382, 14.617], [10.49, 3.54, 13.9], [4.808, 8.801, 16.034], [7.926, 8.229, 12.58], [7.583, 5.125, 19.67], [5.791, 8.671, 11.867], [0.1, 8.768, 17.683], [6.162, 1.875, 13.478], [1.767, 6.612, 16.008], [8.341, 5.226, 16.329], [5.303, 7.09, 16.202], [8.276, 6.381, 15.023], [5.978, 3.935, 17.728], [2.117, 4.514, 15.031], [4.181, 4.64, 14.003]]}, "structure_after_r2SCAN": {"cell_angstrom": [10.5, 10.5, 29.0], "elements": "O O O O Si O Si O O O O O Si O O Si Si Si O Si Si O O O Si O Si O O Si O O O Si O O O O O Si Si O O Si O O O O O Si Si O O O O O O Si Si O Si O O O Si Si O O Si O O Si O O Hf Hf O O O O O O O O O Hf Hf O Hf O Hf Hf Hf Hf O O Hf O Hf O O O O O O O O Hf Hf O Hf Hf Hf O O O Hf O O O O O O Hf O Hf O O O O O O Hf Hf O O O Hf O O O O Hf Hf O O O Ge O O Ge O O O O O Dy O Dy Dy O Ge Ge O O Dy", "tags": "1011000011011110101110010000111011011111000100010111010000001110010100101121121211222112121112222122121112122222112222212112111112122121111222121111111111111111111111", "positions_angstrom": [[3.12, 5.812, 10.66], [8.443, 6.073, 7.781], [5.874, 3.979, 12.126], [5.688, 0.57, 11.668], [9.724, 2.888, 8.262], [2.887, 0.908, 7.967], [4.263, 3.494, 6.934], [10.034, 6.24, 5.771], [0.935, 9.384, 9.941], [2.044, 0.121, 12.111], [4.219, 4.968, 6.268], [9.544, 6.606, 10.204], [3.706, 1.736, 9.061], [0.972, 6.135, 12.221], [8.87, 5.312, 13.33], [7.697, 0.242, 5.792], [1.743, 3.046, 14.432], [8.454, 5.959, 6.148], [9.146, 0.661, 11.919], [2.183, 1.696, 11.754], [2.497, 6.569, 11.951], [3.634, 6.554, 8.129], [2.22, 6.694, 5.965], [1.769, 1.801, 15.422], [1.938, 1.7, 6.88], [7.77, 4.581, 5.557], [6.352, 8.117, 6.051], [4.83, 7.526, 5.907], [6.64, 2.513, 10.171], [6.141, 0.971, 10.179], [7.714, 4.87, 10.144], [3.028, 2.708, 6.178], [8.914, 8.817, 8.945], [8.903, 5.502, 9.236], [8.655, 2.882, 7.075], [9.284, 1.891, 9.487], [5.153, 7.484, 10.218], [3.295, 6.347, 13.324], [3.276, 1.891, 10.6], [9.685, 1.909, 11.057], [7.491, 9.409, 8.435], [9.236, 10.458, 5.348], [0.541, 7.594, 7.866], [1.443, 9.261, 11.472], [6.641, 9.567, 5.319], [3.904, 3.24, 8.527], [10.012, 4.357, 8.897], [6.958, 10.064, 9.838], [6.643, 8.289, 7.634], [4.315, 6.255, 9.619], [6.337, 4.115, 10.557], [2.677, 9.138, 15.097], [7.672, 0.173, 7.426], [10.628, 8.764, 12.272], [0.144, 10.117, 7.633], [0.609, 8.67, 5.464], [5.844, 3.1, 6.763], [0.024, 8.908, 8.714], [0.727, 7.261, 6.265], [7.322, 1.73, 5.24], [9.318, 3.705, 13.291], [2.64, 2.614, 13.044], [9.118, 3.272, 11.76], [1.306, 0.767, 5.708], [0.179, 10.134, 6.003], [4.223, 9.418, 14.637], [0.671, 2.4, 7.681], [5.295, 4.937, 9.63], [3.73, 6.478, 6.532], [7.495, 7.1, 5.505], [5.044, 0.861, 9.033], [7.357, 3.101, 6.146], [10.979, 5.595, 19.836], [2.775, 10.284, 17.762], [8.196, 7.071, 23.129], [7.469, 3.339, 16.071], [7.389, 0.074, 14.051], [9.344, 1.821, 23.557], [5.84, 3.236, 14.933], [9.67, 3.572, 21.744], [3.02, 8.843, 19.832], [10.982, 8.753, 19.766], [4.094, 5.317, 23.555], [1.696, 3.568, 21.551], [1.657, 8.82, 23.51], [1.569, 10.383, 19.394], [9.096, 9.751, 13.412], [9.346, 8.819, 23.557], [6.775, 3.579, 19.455], [6.945, 3.573, 21.544], [4.29, 8.902, 18.328], [1.309, -0.04, 16.034], [1.671, 7.173, 19.263], [8.197, 3.571, 23.131], [4.1, 8.824, 23.554], [6.904, 8.822, 23.498], [5.536, 8.823, 22.024], [0.955, 6.135, 17.437], [10.788, 8.822, 22.035], [4.099, 1.822, 23.553], [10.375, 10.386, 14.716], [4.416, 3.571, 21.736], [4.749, 8.73, 13.327], [5.947, 7.23, 17.81], [8.774, 7.133, 18.211], [4.42, 7.072, 21.744], [11.024, 1.676, 19.912], [5.536, 1.823, 22.024], [8.199, 0.07, 23.13], [1.655, 1.823, 23.512], [10.787, 1.822, 22.036], [2.949, 3.57, 23.134], [6.921, 0.189, 19.439], [10.736, 0.613, 17.737], [9.669, 7.074, 21.739], [6.899, 5.322, 23.501], [2.949, 7.071, 23.135], [6.946, 7.07, 21.542], [1.698, 7.074, 21.55], [8.237, 1.892, 19.325], [4.419, 0.074, 21.737], [5.732, 5.337, 19.91], [5.753, 1.85, 19.889], [2.954, 0.071, 23.136], [3.123, 7.363, 17.741], [7.043, 6.792, 19.468], [7.602, 1.467, 16.587], [6.82, 6.494, 14.864], [9.764, 3.323, 17.662], [1.652, 5.326, 23.502], [4.398, 5.912, 15.725], [9.342, 5.324, 23.554], [5.533, 5.321, 22.026], [9.819, 5.275, 18.189], [6.903, 1.824, 23.498], [7.967, 8.886, 16.186], [5.882, 8.78, 19.863], [9.677, 6.928, 12.125], [5.721, 10.367, 17.839], [9.672, 0.071, 21.744], [1.698, 0.07, 21.555], [6.947, 0.07, 21.544], [6.646, 10.38, 15.98], [10.783, 5.324, 22.03], [0.781, 2.135, 11.138], [4.896, 0.393, 14.863], [8.273, 2.882, 14.165], [9.175, 8.72, 17.477], [8.522, 9.751, 18.747], [2.578, 8.158, 11.558], [9.848, 1.869, 18.599], [9.669, 7.535, 14.366], [10.783, 3.475, 13.868], [5.086, 8.651, 15.92], [8.037, 8.206, 12.358], [8.232, 5.087, 19.512], [6.028, 8.765, 11.658], [0.335, 8.68, 16.974], [6.406, 1.891, 13.288], [2.288, 6.61, 15.78], [8.824, 5.124, 16.129], [5.684, 6.962, 16.122], [8.579, 6.316, 14.886], [6.501, 4.051, 17.584], [2.476, 4.354, 14.996], [4.438, 4.601, 13.881]]}, "notes_on_the_results": {"known_limit": "Where our DFT code holds a lanthanide's 4f shell in the core, it uses pslibrary's PAW files with an added f projector. That projector was set by agreement with VASP, so a repeat in VASP isn't wholly independent. "}, "run_times": ["melt and quench of 2 cells with the learned potential PET-MAD, 64 runs (166 atoms): 1,964 to 5,375 s each on 4 vCPUs (AMD EPYC, Intel Xeon).", "r²SCAN relaxation in our DFT code, 128 runs (166 atoms): 105 to 1,311 s each on 16 vCPUs (AMD EPYC, Intel Xeon).", "HSE06 single point in our DFT code, 4 runs (166 atoms): 472 to 553 s each on 16 vCPUs (AMD EPYC)."]}